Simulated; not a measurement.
{"material": "amorphous Ti₈₈Hf₁₂ oxide", "nominal_atomic_percent": {"Hf": 4.0, "O": 66.67, "Ti": 29.33}, "how_its_cells_were_made": "The learned potential PET-MAD-S 1.6 cooled 6 melts of about 99 atoms (starting temperature 2500 to 3500 K) at 55 to 77 K/ps, with its pressure corrected to DFT's, to 45% of their starting temperature, and then to 300 K in a few ps. VASP, in r²SCAN+rVV10 without spin, then relaxed each glass's atoms and volume at 0 K. Springs kept the hot anions from pairing. So fast a quench leaves more disorder than a real glass has, and the composition may really crystallise or unmix.", "cell": "Number 6 of 6. One cell's values scatter about the glass's.", "atoms_in_the_cell": {"Hf": 4, "O": 66, "Ti": 29}, "structure": {"method": "A learned potential's quench, last relaxed in r²SCAN+rVV10 by our DFT code.", "cubic_cell_side_angstrom": 10.447, "positions_angstrom": {"Hf": [[9.85, 6.4, 2.84], [4.32, 2.13, 0.42], [7.1, 2.3, 9.06], [3.86, 5.76, 10.1]], "O": [[3.58, 2.14, 2.38], [5.84, 3.14, 7.45], [1.95, 0.17, 8.13], [6.03, 3.94, 2.48], [1.54, 3.13, 3.82], [6.03, 3.16, 0.07], [8.41, 10.38, 2.93], [0.95, 3.18, 1.11], [3.04, 7.0, 7.53], [7.37, 0.59, 0.05], [1.32, 5.48, 2.57], [8.74, 4.84, 2.19], [9.44, 2.16, 4.67], [10.34, 10.31, 5.3], [3.69, 4.58, 8.34], [7.06, 3.44, 4.86], [2.49, 0.69, 4.66], [7.54, 4.41, 8.69], [9.96, 10.22, 0.57], [6.2, 8.59, 0.79], [5.65, 8.14, 6.19], [9.15, 4.39, 6.3], [4.5, 9.72, 4.18], [7.86, 0.35, 5.48], [3.57, 4.93, 3.43], [3.96, 7.29, 0.94], [9.92, 5.2, 10.24], [6.66, 5.74, 0.47], [7.96, 2.32, 2.32], [4.33, 9.27, 9.01], [8.42, 6.43, 4.5], [0.31, 1.7, 9.31], [5.97, 1.07, 3.98], [3.01, 1.88, 9.5], [2.51, 4.81, 6.07], [8.21, 2.33, 7.33], [9.04, 8.22, 6.31], [5.34, 0.38, 6.67], [4.4, 2.98, 4.88], [8.65, 2.79, 0.03], [7.51, 6.16, 6.89], [4.53, 0.1, 0.93], [0.13, 8.51, 8.91], [10.27, 8.46, 3.42], [7.06, 9.13, 8.52], [0.33, 6.04, 4.74], [5.36, 6.68, 8.8], [5.89, 6.41, 3.55], [2.44, 9.15, 2.64], [3.34, 2.13, 7.05], [0.28, 6.27, 7.57], [2.71, 7.4, 4.7], [8.62, 7.16, 9.24], [0.54, 0.66, 2.74], [0.67, 1.98, 6.49], [3.53, 4.14, 0.76], [3.35, 9.37, 6.59], [1.96, 6.2, 9.69], [1.11, 3.9, 8.57], [7.16, 8.63, 4.4], [5.52, 5.16, 5.83], [9.44, 0.01, 8.0], [8.18, 7.4, 2.06], [1.88, 9.55, 0.25], [0.23, 7.51, 1.14], [5.39, 1.09, 9.12]], "Ti": [[9.5, 6.11, 6.13], [0.78, 1.59, 4.33], [8.83, 8.7, 8.05], [6.54, 7.1, 1.8], [7.7, 1.9, 4.11], [0.69, 9.43, 1.95], [2.21, 3.88, 2.23], [10.41, 3.45, 10.11], [5.29, 4.51, 3.98], [6.73, 6.94, 5.16], [4.46, 8.0, 7.61], [1.69, 2.21, 8.08], [0.16, 6.84, 9.9], [0.65, 10.25, 9.34], [7.34, 4.19, 6.62], [3.93, 0.5, 7.88], [4.1, 1.44, 3.96], [8.63, 0.79, 1.39], [7.14, 6.11, 9.06], [7.49, 3.94, 1.34], [6.05, 9.78, 9.9], [4.3, 3.78, 6.77], [2.17, 5.73, 4.44], [9.43, 1.21, 6.53], [6.09, 9.99, 5.26], [2.91, 9.24, 4.84], [1.93, 5.52, 7.73], [3.45, 9.07, 1.08], [9.04, 9.3, 4.54]]}}, "density": {"method": "The volume that VASP's r²SCAN+rVV10 gave after the learned potential's quench.", "known_error": "It was 4% from the measured density (root mean square) in 45 oxide glasses and dense films.", "g_per_cm3": 4.6}, "thermal_conductivity": {"method": "Calculated by the harmonic theory of Allen and Feldman, in r²SCAN+rVV10 without spin, by our plane-wave PAW DFT code. That relaxed the cell's atoms again at its volume, to 0.003 eV/Å, and found its force constants by perturbation theory, at 500 eV and Γ. They were interpolated to 4×4×4 wavevectors, with the long-ranged forces of the Born charges. A mode's diffusivity sums its couplings to the others by the heat flux, and we gave that sum's delta function a Gaussian's standard deviation of 1.2 meV, which is four spacings of the lower half of the modes. The modes have Bose–Einstein statistics, and the structure is frozen at every temperature. Anharmonicity, the long free paths of sound waves, any electrons' heat and a film's interfaces are left out.", "known_error": "It usually reads low, and it failed its check on films. For about 55 bulk oxide glasses at room temperature, it gave a median 0.8 of the measured value, and 0.65 to 1.1 for eight in ten. About a quarter of those were measured as diffusivities, which we multiplied by our own heat capacities. For 19 oxide and nitride films the median was 0.8 too, but that range was 0.5 to 1.6, and it predicted the changes between one laboratory's films no better than assuming none. In–Zn and In–Ga–Zn oxides read 0.45 to 0.75, and no oxide of Hf or Zr could be checked. Other temperatures are nearly unchecked, and the cold values can be much lower still, as Si₃N₄'s was at 100 K.", "at_300_k_w_per_m_k": 1.12, "along_x_y_and_z_at_300_k_w_per_m_k": [1.15, 1.17, 1.06], "by_temperature_w_per_m_k": {"100 K": 0.483, "150 K": 0.723, "200 K": 0.901, "250 K": 1.03, "300 K": 1.12, "400 K": 1.24, "500 K": 1.31, "600 K": 1.35}}, "dielectric_response": {"method": "Perturbation theory in r²SCAN+rVV10 by our DFT code, on a shifted 2×2×2 mesh, with the ions' part from the harmonic modes at Γ. One soft mode can dominate that part in a cell.", "known_error": "These weren't themselves checked against measurements. In 356 oxide cells both constants were a median 2% above those of a method in VASP, whose static constant erred by about 25% against measured oxides. That one was 1.6 to 1.8 times too high for five of nine films with much La or Zr, and only 0.4 to 0.6 of the four highest measured constants, those of Nb₂O₅, SrTa₂O₆, LaLuO₃ and a bismuth borate.", "electronic_dielectric_constant": 5.42, "static_dielectric_constant": 28.0, "mean_born_charges_e": {"Hf": 5.6, "O": -2.68, "Ti": 5.33}}, "run_times": ["r²SCAN+rVV10 relaxation, perturbation theory with a field and Allen–Feldman sums in our DFT code (99 atoms): 518 s on 16 vCPUs (AMD EPYC)."]}